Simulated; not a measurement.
{"formula": "CsPaV2O7", "space_group": "P4/mmm", "property": "relaxed structure and formation energy", "method": {"name": "r²SCAN", "program": "dft", "known_error": "On compounds of Pa to Cm in our tests, with or without rVV10, it missed over 50 measured formation enthalpies by 0.07 to 0.08 eV per atom and 147 volumes by 2.2% on average. Its competing phases and elements may have used any of our builds. Put on one zero, their energies agreed within 0.13 meV per atom in nine of ten, but about one magnetic run in fifty ended in another state."}, "notes": ["A learned potential took the relaxation's first steps, and DFT finished it. No distortion of lower symmetry was looked for, except any that an order of spins or orbitals brings, so the crystal may be unstable against one.", "The values with spin–orbit coupling rest on a further run, with no atom moved and the spins started along c. All the others leave it out. With Pa to Cm we haven't tested the coupling's effect on the formation energy against measurement, and it can differ much between functionals and between programs.", "The hull is built from a list of measured and predicted phases of these elements, in the same method. Most of those were relaxed by a learned potential and then loosely by DFT, which in a few left the potential's cell as it was.", "In our tests the cohesive energies of 22 transition metals missed by 0.4 eV per atom on average, and a compound carries its elements' errors in proportion.", "In our tests the cohesive energies of Th to Cm missed by up to 1 eV per atom.", "A label such as O1 counts that element's sites, in the structure's order.", "The formation energy is relative to bcc Cs, tetragonal Pa, bcc V and O₂ molecules.", "Our list of phases has no other structure of this formula, so none was compared.", "Few compounds of Pa have been made, so a missing competing phase is likelier than usual.", "Protactinium has no stable isotope, so this crystal is radioactive.", "Its gap is called direct or indirect in the zone of the magnetic cell, which is twice as large as the crystal's primitive cell and folds its bands.", "r²SCAN can choose the wrong magnetic order, or give one to a crystal that really has none."], "caution": "Some of these results are doubtful; see the notes after them.", "values": {"formation_energy_eV_per_atom": -2.916, "energy_above_hull_meV_per_atom": 89, "cohesive_energy_eV_per_atom": 6.21, "band_gap_eV": 0.47, "gap_is_direct": true, "least_direct_gap_eV": 0.47, "density_g_per_cm3": 6.3, "volume_Å3_per_atom": 13.85, "magnetic_order": "antiferromagnetic", "kind_of_order_is_decided_in_this_method": true, "net_moment_μB_per_formula_unit": 0.0, "formation_energy_with_spin_orbit_eV_per_atom": -2.921, "band_gap_with_spin_orbit_eV": 0.37, "dimensions_of_bonding": 3, "is_polar": false, "nearest_neighbours_Å": {"V–O": 1.64, "Pa–O": 2.44, "Cs–O": 3.13}, "neighbours": {"Cs": "8 O at 3.13 Å [CsO₈ cube]", "Pa": "12 O (8 at 2.44 and 4 at 2.65 Å) [PaO₁₂ cuboctahedron]", "V": "6 O (1 at 1.64, 4 at 1.95 and 1 at 2.10 Å) [VO₆ octahedron, uneven bonds, angles 74 to 106°]", "O1": "2 V at 2.10 Å (180° apart) and 4 Pa at 2.65 Å", "O2": "1 V at 1.64 Å and 4 Cs at 3.13 Å", "O3": "2 V at 1.95 Å (148° apart) and 2 Pa at 2.44 Å"}, "shortest_distances_of_other_pairs_Å": {"Pa–V": 3.39, "Cs–Cs": 3.75, "Pa–Pa": 3.75, "V–V": 3.75}, "lowest_mixture_of_other_formulas": [{"formula": "Cs2V4O9", "space_group": "I-42d", "share_of_atoms": 0.682, "formation_energy_eV_per_atom": -2.611, "structure_is_from": "the Materials Project"}, {"formula": "Pa2O5", "space_group": "R-3m", "share_of_atoms": 0.318, "formation_energy_eV_per_atom": -3.848, "structure_is_from": "our own calculations"}], "energy_above_that_mixture_meV_per_atom": 89}, "structure": {"cell": {"a": 3.754, "c": 10.808}, "sites": [["Cs", "1a", 0, 0, 0], ["Pa", "1b", 0, 0, 0.5], ["V", "2h", 0.5, 0.5, 0.3053], ["O", "1d", 0.5, 0.5, 0.5], ["O", "2h", 0.5, 0.5, 0.1535], ["O", "4i", 0, 0.5, 0.3558]], "relaxed_in": "r²SCAN", "before_relaxation": {"source": "a calculated one from the Alexandria database", "space_group": "P4/mmm", "cell": {"a": 3.811, "c": 11.013}, "sites": [["Cs", "1a", 0, 0, 0], ["Pa", "1b", 0, 0, 0.5], ["V", "2h", 0.5, 0.5, 0.3071], ["O", "1d", 0.5, 0.5, 0.5], ["O", "2h", 0.5, 0.5, 0.1541], ["O", "4i", 0, 0.5, 0.3605]]}}, "notes_on_the_results": {"notes": ["Through its 12 O, Pa shares faces with 4 Pa and 8 V, and corners with 4 Pa. Through its 6 O, V shares faces with 4 Pa, and corners with 5 V (V–O–V 148 to 180°). That count leaves out Cs.", "Spin–orbit coupling changes the gap by at most a third, and on average narrows the direct gaps by under a third of the least one, so the bands are taken not to be inverted by it.", "Without a U, the gap in r²SCAN of a compound with moments on an open d shell can be several times too narrow."]}, "run_times": {"relaxation_and_ground_state": ["The learned potential PET-OMat, first guess at the structure, which DFT may not use (11 atoms): 8 s on 4 vCPUs (AMD EPYC).", "r²SCAN single point, 16 runs: from 10 s (11 atoms, 100 k-points, light settings) to 48 s (22 atoms, 64 k-points, spin-polarised, light settings) on 4 vCPUs (Intel Xeon), summing to 7.1 min.", "r²SCAN single point, 5 runs (22 atoms, spin-polarised): from 8 s to 13 s (both of those: 64 k-points, light settings) on 16 vCPUs, summing to 50 s.", "r²SCAN relaxation, 2 runs (spin-polarised): 12 s (11 atoms, 128 k-points, 6 steps) and 18 s (22 atoms, 64 k-points, 5 steps) on 16 vCPUs (Intel Xeon).", "r²SCAN single point with band energies, 3 runs (22 atoms, spin-polarised): from 14 s (147 k-points, bands at 60 k-points) to 22 s (147 k-points, bands at 28 k-points) on 16 vCPUs, summing to 51 s.", "r²SCAN+SOC single point with band energies, 2 runs (22 atoms, 75 k-points): 57 s (bands at 10 k-points) and 69 s (with a search for the band edges over many further k-points) on 16 vCPUs (Intel Xeon).", "Together these used 97 vCPU-minutes."]}}